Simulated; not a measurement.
{"formula": "AlAs", "space_group": "F-43m", "property": "sound speeds, the Debye temperature, and rough estimates of the thermal conductivity", "method": {"name": "Christoffel's equation for sound, starting from the crystal as relaxed in vdW-DF-cx", "program": "VASP 6.6.1", "run_in": "vdW-DF-cx", "by_quantity": ["Debye temperature, longitudinal speed of sound, transverse speed of sound: vdW-DF-cx, from the elastic constants"], "in_general": "The elastic constants, from strained cells in the ground state's own method, give the speeds and the Debye temperature. Cahill's model gives the conductivity of a glass, and Slack's formula a rough one for the crystal, with no scattering calculated and the anharmonicity guessed from Poisson's ratio. In our test on 51 measured crystals, with r²SCAN's elastic constants, Slack's was typically off by a factor of 2.6, either way. The ground state's own program gives the stresses. Our own scripts fit the elastic constants to them, and apply the published formulas."}, "values": {"longitudinal_sound_speed_of_a_polycrystal_in_km/s": 5.81, "shear_sound_speed_of_a_polycrystal_in_km/s": 3.3, "Debye_mean_of_the_sound_speeds_in_km/s": 3.64, "highest_sound_speed_in_any_direction_in_km/s": 6.19, "lowest_sound_speed_in_any_direction_in_km/s": 2.7, "acoustic_impedance_of_a_polycrystal_in_MRayl": 21.4, "Debye_temperature_from_the_elastic_constants_in_K": 381, "least_lattice_thermal_conductivity_at_300_K_by_Cahill's_model_in_W/(m_K)": 0.77, "lattice_thermal_conductivity_at_300_K_by_Slack's_formula_in_W/(m_K)": 21.9}, "structure": {"cell": {"a": 5.684}, "sites": [["Al", "4a", 0, 0, 0], ["As", "4c", 0.25, 0.25, 0.25]], "relaxed_in": "vdW-DF-cx", "starting_structure": "a measured one from the Crystallography Open Database"}, "notes_on_the_results": {"notes": ["Sound, from the elastic constants by VASP's vdW-DF-cx: in a polycrystal 5.81 km/s lengthwise and 3.30 in shear, from a bulk modulus of 71.0 GPa, a shear modulus of 40.1 GPa and a density of 3.69 g/cm³. Its acoustic impedance is 21.4 MRayl.", "The three waves' speeds in km/s are 5.38, 3.78 and 3.78 along a. Over all directions they range from 2.70 to 6.19.", "Debye temperature: 381 K, from a mean speed of 3.64 km/s, which is over the single crystal's directions and weights the slowest waves most.", "Cahill's model gives 0.77 W/(m K) at 300 K for the conductivity that its lattice would have as a glass, which is roughly the least that it could have.", "Slack's formula gives 22 W/(m K) at 300 K, for 2 atoms in the primitive cell and a Grüneisen parameter of 1.56, which is only guessed from Poisson's ratio, 0.26. No scattering of phonons was calculated."]}, "run_times": {"this_calculation": ["The learned potential PET-OMat, finite-difference Hessian to precondition DFT's relaxation, 2 runs (2 atoms): 8 to 9 s each on 4 vCPUs (AMD EPYC).", "VASP, vdW-DF-cx relaxation in a fixed cell for the elastic constants, 2 runs (2 atoms, 7×7×7 k-mesh): 32 s (3 steps) and 5.7 min (2 steps) on 16 vCPUs (AMD EPYC).", "Together these used 1.7 vCPU-hours."]}}